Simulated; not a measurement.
{"formula": "TiRh2Pt5", "space_group": "Pbam", "property": "Bader charges", "method": {"name": "r²SCAN, with Bader's analysis of the density", "program": "our DFT code", "known_error": "In our tests on over 100 crystals, our DFT code's and VASP's mean charges of an element differed by 0.01 e in the median, and by about 0.3 e at most, in perchlorates, where our DFT code's match a calculation with all the electrons."}, "notes": ["Sites are numbered by element in the order of the structure's list, and are given only where an element's atoms differ by 0.05 e or more.", "A Bader charge is not an oxidation state: in a salt it's usually smaller, and in an alloy it also counts how the atoms share the space.", "Our own script averages the atoms' charges, and gives any maximum of the density on a bond between two like atoms of a non-metal or metalloid to those atoms.", "Electrons between the atoms, as in an electride, count as an atom's unless the density has a maximum there.", "The values leave out spin–orbit coupling."], "structure": {"cell": {"a": 5.478, "b": 11.169, "c": 3.871}, "sites": [["Ti", "2a", 0, 0, 0], ["Rh", "4h", 0.243, 0.1215, 0.5], ["Pt", "2c", 0, 0.5, 0], ["Pt", "4g", 0.0051, 0.7589, 0], ["Pt", "4h", 0.2477, 0.3786, 0.5]], "relaxed_in": "r²SCAN", "starting_structure": "a calculated one from the Alexandria database"}, "values": {"mean_charges_e": {"Ti": 1.66, "Rh": 0.0, "Pt": -0.33}, "charges_of_unlike_sites_e": {"Pt1": -0.38, "Pt2": -0.27, "Pt3": -0.37}, "mean_basin_volumes_Å3": {"Ti": 8.6, "Rh": 14.2, "Pt": 16.3}}, "ground_state": {"method": "r²SCAN", "program": "our DFT code", "energy_above_hull_meV_per_atom": 27, "magnetic_order": "none"}, "run_times": {"this_property": ["Our DFT code, r²SCAN single point with Bader charges (16 atoms, 378 k-points): 23 s on 16 vCPUs (Intel Xeon)."]}}